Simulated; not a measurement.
{"formula": "La2Rh3AgAs4", "space_group": "P-4m2", "property": "plasma frequency and Fermi velocity", "method": {"name": "r²SCAN", "program": "The DFT code and BoltzTraP2 26.3.1", "known_error": "In our tests on 28 metals, its plasma frequencies missed the measured ones by 13% in the median and were mostly too high, most of all in the magnets Fe and FeSn, at 1.7 and 2.6 times the measured."}, "notes": ["BoltzTraP2 interpolated the bands from 126 irreducible k-points. The sums over the Fermi surface are at 300 K, without spin–orbit coupling. The plasma frequency is Drude's, unscreened. All electrons are taken to have one mean free path λ, which isn't calculated. Correlations that make electrons heavier are left out."], "values": {"plasma_frequency_eV": 3.55, "rms_fermi_velocity_1e5_m_per_s": 4.39, "resistivity_times_mean_free_path_1e-16_ohm_m2": 18.3, "lowest_plasma_frequency_eV": 2.34, "highest_plasma_frequency_eV": 4.02, "resistivity_times_mean_free_path_along_best_axis_1e-16_ohm_m2": 14.4, "resistivity_times_mean_free_path_along_worst_axis_1e-16_ohm_m2": 39.1}, "structure": {"cell": {"a": 4.395, "c": 9.979}, "sites": [["La", "2g", 0, 0.5, 0.257], ["Rh", "1a", 0, 0, 0], ["Rh", "2g", 0, 0.5, 0.611], ["Ag", "1b", 0.5, 0.5, 0], ["As", "1c", 0.5, 0.5, 0.5], ["As", "1d", 0, 0, 0.5], ["As", "2g", 0, 0.5, 0.8571]], "relaxed_in": "r²SCAN", "starting_structure": "a calculated one from the Alexandria database"}, "ground_state": {"method": "r²SCAN", "program": "dft", "energy_above_hull_meV_per_atom": 57, "magnetic_order": "none"}, "notes_on_the_results": {"notes": ["The plasma frequency is 4.02 eV in the ab plane and 2.34 along c, with a root mean square of 3.55. On their own k-mesh, these sums have 0.48 states per eV and atom at the Fermi level.", "The resistivity times λ is 14.4 × 10⁻¹⁶ Ω m² in the ab plane and 39.1 along c, with a harmonic mean of 18.3."]}, "run_times": {"this_property": ["r²SCAN single point with band energies (10 atoms, 256 k-points, bands at 50 k-points): 29 s on 4 vCPUs (AMD EPYC).", "r²SCAN single point with band energies, 2 runs (10 atoms, 256 k-points): 13 s (bands at 126 k-points) and 33 s (bands at 320 k-points) on 16 vCPUs (AMD EPYC).", "BoltzTraP2, band interpolation and Boltzmann transport, 2 runs (10 atoms, 5 bands): 4 s (50 irreducible k-points) and 4 s (126 irreducible k-points) on 4 vCPUs (AMD EPYC).", "Together these used 15 vCPU-minutes."]}}